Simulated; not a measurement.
{"formula": "Ba2(C2O4)2·7H2O", "space_group": "C2/c", "property": "orbital make-up of the electronic states", "method": {"name": "r²SCAN+rVV10, with Löwdin's projections of the states", "program": "our DFT code", "known_error": "In our tests on 61 crystals, our DFT code and VASP agreed within 0.05 eV on a centre and 1 point on a share nine times in ten, but another choice of orbitals often changes a share by 10 to 60% of itself, and typically moves a centre by 0.1 eV, or by 0.3 for an early metal's d and 0.7 for a metal's p."}, "notes": ["Our DFT code projects the states on free atoms' orbitals, made orthogonal by Löwdin's method, and our own script averages over energy, so counts and shares are approximate.", "A shell's centre is the mean energy of the middle 80% of its filled states, over all its element's atoms, and its marks are the means around their 10% and 90% points. Its count includes its share of the bonds, so a formally empty shell has one too.", "Energies are from the valence-band top, and states are counted down to −12 eV, or −17 for Ba 5p. A shell may have gaps between its marks, so its centre is a mean and needn't be a level. Weight in a distant band can pull a mark far out, and the centre too.", "The shares of the highest filled and the lowest empty state are means over any states that are degenerate with them. Those within 0.3 eV can differ, since a flatter band nearby can outweigh that state.", "The rest of the states lies in shells that aren't named, such as most elements' outer s, or in no orbital, as between the atoms. Most metals' empty p shells aren't projected on, so their neighbours' counts and shares take in part of that weight.", "The empty d shell of Ba is projected on for the shares, and not for the counts.", "The d shell of Ba is wide enough to take in part of the neighbours' states, so its weight in the filled states can be too high.", "These states are calculated without spin–orbit coupling, which would split Ba 5p.", "The remaining notes are on the crystal's structure and ground state.", "The gap in r²SCAN+rVV10 is typically 20 to 30% too narrow, by our tests."], "caution": "Some of these results are doubtful; see the notes after them.", "values": {"filled_shells": {"Ba 5p": {"electrons_per_atom": 6.0, "centre_eV": -9.9, "lower_mark_eV": -10.1, "upper_mark_eV": -8.5}, "H 1s": {"electrons_per_atom": 0.4, "centre_eV": -6.84, "lower_mark_eV": -7.9, "upper_mark_eV": -4.0}, "C 2p": {"electrons_per_atom": 1.9, "centre_eV": -6.02, "lower_mark_eV": -10.4, "upper_mark_eV": -2.5}, "O 2p": {"electrons_per_atom": 4.9, "centre_eV": -3.29, "lower_mark_eV": -7.2, "upper_mark_eV": -0.6}}, "shares_within_0.3_eV_of_the_valence_band_top_percent": {"O 2p": 89, "C 2p": 5, "Ba 5d": 1, "H 1s": 1, "the rest": 5}, "shares_within_0.3_eV_of_the_conduction_band_bottom_percent": {"C 2p": 47, "O 2p": 46, "Ba 5d": 1, "H 1s": 1, "the rest": 4}, "shares_of_the_highest_filled_state_percent": {"O 2p": 82, "C 2p": 9, "H 1s": 1, "the rest": 8}, "shares_of_the_lowest_empty_state_percent": {"O 2p": 46, "C 2p": 45, "H 1s": 2, "Ba 5d": 2, "the rest": 5}}, "structure": {"cell": {"a": 13.329, "b": 7.482, "c": 14.893, "beta": 113.34}, "sites": [["Ba", "8f", 0.179, 0.0591, 0.2798], ["H", "8f", 0.0185, 0.3833, 0.3058], ["H", "8f", 0.024, 0.0943, 0.415], ["H", "8f", 0.0273, 0.1101, 0.9066], ["H", "8f", 0.0625, 0.3441, 0.6858], ["H", "8f", 0.121, 0.3625, 0.7981], ["H", "8f", 0.1409, 0.1746, 0.5802], ["H", "8f", 0.2387, 0.0769, 0.5715], ["C", "8f", 0.0877, 0.3219, 0.0471], ["C", "8f", 0.1299, 0.4256, 0.9783], ["O", "4e", 0, 0.3029, 0.25], ["O", "8f", -0.0024, 0.2416, 0.0066], ["O", "8f", 0.0282, -0.0019, 0.3709], ["O", "8f", 0.0713, 0.4198, 0.8878], ["O", "8f", 0.1303, 0.3121, 0.7411], ["O", "8f", 0.1467, 0.3227, 0.1363], ["O", "8f", 0.2113, 0.1219, 0.62], ["O", "8f", 0.2197, 0.5036, 0.0171]], "relaxed_in": "r²SCAN+rVV10", "starting_structure": "a calculated one from the Materials Project"}, "ground_state": {"method": "r²SCAN+rVV10", "program": "our DFT code", "energy_above_hull_meV_per_atom": 24, "magnetic_order": "none"}, "notes_on_the_results": {"notes": ["What a shell has below the lowest energy that is counted, as in the 2s bands of N, O and F, is left out, so its count can be short. That limit may run through a band here, so the marks and centres of C 2p may depend on it.", "The highest energy at which Ba 5p holds most of the states is −9.77 eV, and the next band begins 1.70 eV above that."]}, "run_times": {"this_property": ["Our DFT code, r²SCAN+rVV10 single point with density of states, 2 runs (70 atoms, 4×4×4 k-mesh, 9×9×9 k-mesh for the density of states): 5.1 to 6.8 min each on 16 vCPUs (AMD EPYC).", "Of these, the runs added for the analysis of the shells (methods run: r²SCAN+rVV10) used 1.8 vCPU-hours.", "Of these, the runs added for the analysis of the band edges (methods run: r²SCAN+rVV10) used 82 vCPU-minutes.", "A calculation may also rest on runs that weren't added for it."]}}